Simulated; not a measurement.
{"property": "hyperfine couplings of a paramagnetic defect, as ESR and ENDOR would see them", "host": "4H-SiC", "formula": "SiC", "defect": "B on a site of C next to a vacancy of C", "symbol": "B_C–v_C", "charge": 0, "spin_S": "1/2", "lies_on": "the quasi-cubic site of C and the quasi-cubic site of C", "method": "Every coupling is calculated by DFT, and not measured, in the plane-wave PAW program VASP 6.6.1 (a patched build), with the tensors as in Szász, Hornos, Marsman and Gali (Phys. Rev. B 88, 075202). Each is under its method's name: the screened hybrid HSE06; DD-PBE0, an unscreened hybrid with a share of 1/ε∞ = 0.151 of exact exchange (with ε∞ from r²SCAN in our DFT code); the meta-GGA r²SCAN; or the GGA PBEsol. With less exact exchange a trapped carrier tends to spread further. The cell has 160 sites, on r²SCAN's lattice from our DFT code, with the Γ point alone, a cutoff of 400 eV and the PAW files B, C and Si_GW. The starting structure and the spin came from an earlier search over sites, shapes and spins, in r²SCAN and HSE06 in our DFT code. HSE06 relaxed it at that spin, aiming at forces under 0.05 eV/Å. Each method was then made self-consistent at that one structure and spin, from HSE06's orbitals. To show the one k-point's error, which is probably smaller in the hybrids, PBEsol was also run on a 2×2×2 Monkhorst–Pack mesh. The contact term includes VASP's perturbative term for the core's polarisation at B and C, which VASP finds with a GGA's potential in every method. It leaves out the frozen core's polarisation at Si. The calculation is scalar-relativistic, with no spin–orbit coupling, and so has no g shift and no orbital term. It has no vibrations either. Nuclear spins, moments and abundances are from EasySpin's table, after Stone (IAEA INDC(NDS)-0658 and 0650).", "lab_check": "For nuclei other than transition-metal guests' own, the method passed its check against 73 measured couplings of 45 centres: HSE06's median error in a coupling's size was 7%, with 65 within 30%. DD-PBE0's was 7%, r²SCAN's 10% and PBEsol's 19%. HSE06's median error in 16 measured quadrupole couplings' sizes was 8%, and 58 of 71 centres had the point group of their source's model. Signs weren't checked, and many of the measured values were read from abstracts or from others' tables. Another 8 measured centres have no finished calculation.", "known_error": "In tests in HSE06 on a few centres, the largest coupling of the atom with the most spin changed by up to 7% in a cell twice as large (5 centres, in SiC, AlN, Si₃N₄ and HfO₂), by up to 3% with a higher cutoff and finer grids (9 centres), and by under 1% when relaxed further (10). In the first two of those tests, weaker couplings changed by up to 11% and 6%. All of those were at the Γ point. For five more centres in smaller cells of InGaZnO₄, In₂O₃ and ZnO, three of them at a mean-value point, the higher cutoff and finer grids changed none by over 4%. In narrower gaps the spin reaches further, and the errors are larger: for Se⁺ in Si, in PBEsol, 512 sites on a mesh changed the nearest Si's coupling by about 20%, and a weaker one by over a factor of two. Each PAW file was tested on a few small radicals or free ions, against all-electron X2C in PySCF in the same functional, with the coupling's operator by our own code. Each isotope below has VASP's error in a for the worst test with s-like spin, and for the worst with pure p or d spin, whose a comes from polarisation alone, where there was such a test. Those errors are percentages of the all-electron HSE06 value, and a positive one lies on the side away from zero. With p or d spin, much of r²SCAN's and PBEsol's difference from HSE06 in a is this error in the core's treatment, so b and the atoms' spins compare the functionals more fairly. The field gradients weren't tested in that way. Quadrupole couplings of B, Zn, Ga, Ge and In may be somewhat off. Searching 61 defects again, with three times the random moves, found a lower state at 7 of their 183 stable charges (4%).", "definitions": "Couplings are for H = S·A·I, with the state's whole spin S, and include the sign of the isotope's magnetic moment. The isotropic part a is the contact term. The axial part b is half of the dipolar principal value of largest size, so an axial tensor has a + 2b along its axis and a − b across it. At g = 2, 28.0 MHz splits a line by 1 mT. Vzz is the electric field gradient's principal value of largest size, and η is |Vxx − Vyy|/|Vzz|. In the methods other than HSE06, b and Vzz are from the principal values whose axes lie nearest to HSE06's. An atom's spin is the net spin, in electrons, of all the space that is nearer to it than to any other atom, so a vacancy's is shared among its neighbours. The parts by angular momentum are those within its PAW sphere, which misses much of a diffuse orbital and can take in some of a neighbour's. Places are in Å from the defect's middle. They and the axes are in the Cartesian frame of the primitive cell below. A small v is a vacancy.", "structure_in_HSE06": {"in_words": "One B lies on a 4-fold site of C, with 4 Si at 1.92 to 1.96 Å. A 4-fold site of C is empty, 2.97 Å from the B.", "atoms_as_element_x_y_z_spin": ["B 0.74 1.29 0.00 0.00", "Si 0.84 -2.18 0.54 0.10", "Si -2.32 -2.10 0.69 0.18", "Si 2.36 0.47 0.64 0.00", "Si -0.86 0.50 0.72 0.11", "Si 0.79 1.37 -1.92 0.00", "Si -0.64 -1.33 -1.94 0.21", "Si 0.76 3.14 0.64 0.00"]}, "spin_on_all_atoms_by_element": {"HSE06": {"B": 0.0, "C": 0.3, "Si": 0.7}, "DD-PBE0": {"B": 0.0, "C": 0.3, "Si": 0.69}, "r²SCAN": {"B": 0.0, "C": 0.29, "Si": 0.7}, "PBEsol": {"B": 0.01, "C": 0.32, "Si": 0.67}, "PBEsol on the mesh": {"B": 0.01, "C": 0.31, "Si": 0.68}}, "isotopes": {"¹¹B": {"I": "3/2", "γ/2π_MHz/T": 13.663, "Q_barn": 0.04059, "natural_abundance_percent": 80.1, "tests_on_radicals": {"with s-like spin": {"all_electron_a_in_HSE06_MHz": 375, "VASP's_error_percent": {"HSE06": 1, "r²SCAN": 2, "PBEsol": 4}}, "with pure p spin": {"all_electron_a_in_HSE06_MHz": -22.0, "VASP's_error_percent": {"HSE06": 99, "r²SCAN": -81, "PBEsol": 5}}, "VASP's_error_in_b_in_HSE06_percent": 2}}, "²⁹Si": {"I": "1/2", "γ/2π_MHz/T": -8.465, "natural_abundance_percent": 4.6832, "tests_on_radicals": {"with s-like spin": {"all_electron_a_in_HSE06_MHz": -416, "VASP's_error_percent": {"HSE06": 1, "r²SCAN": -5, "PBEsol": 2}}, "with pure p spin": {"all_electron_a_in_HSE06_MHz": -145, "VASP's_error_percent": {"HSE06": 3, "r²SCAN": -15, "PBEsol": 8}}, "VASP's_error_in_b_in_HSE06_percent": -1}}, "¹³C": {"I": "1/2", "γ/2π_MHz/T": 10.708, "natural_abundance_percent": 1.07, "tests_on_radicals": {"with s-like spin": {"all_electron_a_in_HSE06_MHz": 288, "VASP's_error_percent": {"HSE06": 1, "r²SCAN": 9, "PBEsol": 5}}, "with pure p spin": {"all_electron_a_in_HSE06_MHz": 83.2, "VASP's_error_percent": {"HSE06": 5, "r²SCAN": 40, "PBEsol": 19}}, "VASP's_error_in_b_in_HSE06_percent": 3}}}, "about_the_shells": "No symmetry was imposed on the runs. The approximate point group has those of the crystal's operations that keep the nearby atoms within 0.07 Å (0.2 Å in a flexible network, if its bonds match), and the main spins and their couplings within 15%, in HSE06 or on a mesh if one was run. Spins and tensors are averaged over it, since the supercell and its k-point often have less symmetry than the defect. Where they split like nuclei by more than that, the group found is too low. A shell is the nuclei of one element that lie about as far from the defect's middle and whose principal values match within about 5% of the largest, by symmetry or by chance. Its values are their mean, and its place, neighbours and axis are those of one of them. Only the defect's own atoms, those with the most spin and the most strongly coupled are given, and none that lies nearly as close to the defect's image in the next cell. The values are for one frozen structure, whose spin can be gathered on fewer atoms than ESR finds. A real centre that hops or tunnels between like distortions shows their average, and one on another of the host's sites may differ.", "approximate_point_group": "C1", "shells": [{"nucleus": "¹¹B", "count": 1, "role": "the defect's own", "place_Å": "0.74 1.29 0.00", "from_the_nearest_atom_with_the_most_spin_Å": 3.53, "neighbours": "4 Si at 1.92 to 1.96 Å", "spin_on_each_atom": {"HSE06": 0.003, "DD-PBE0": 0.004, "r²SCAN": 0.003, "PBEsol": 0.008, "PBEsol on the mesh": 0.007}, "spin_in_its_sphere_in_HSE06": {"p": 0.002}, "isotropic_a_MHz": {"HSE06": -2.02, "DD-PBE0": -1.66, "r²SCAN": -1.7, "PBEsol": -1.06, "PBEsol on the mesh": -1.11}, "core's_part_of_a_in_HSE06_MHz": -0.45, "axial_b_MHz": {"HSE06": 0.79, "DD-PBE0": 0.82, "r²SCAN": 0.85, "PBEsol": 0.96, "PBEsol on the mesh": 0.84}, "principal_values_in_HSE06_MHz": [-2.87, -2.73, -0.45], "axis_of_b_in_HSE06": "0.63 -0.52 -0.58", "quadrupole_coupling_eQVzz/h_MHz": {"HSE06": 0.76, "DD-PBE0": 0.75, "r²SCAN": 0.76, "PBEsol": 0.72, "PBEsol on the mesh": 0.73}, "η_in_HSE06": 0.37}, {"nucleus": "²⁹Si", "count": 1, "role": "the one with the most spin in HSE06", "place_Å": "-0.64 -1.33 -1.94", "neighbours": "3 C at 1.85 to 1.91 Å", "spin_on_each_atom": {"HSE06": 0.207, "DD-PBE0": 0.203, "r²SCAN": 0.211, "PBEsol": 0.189, "PBEsol on the mesh": 0.168}, "spin_in_its_sphere_in_HSE06": {"s": 0.02, "p": 0.069, "d": 0.007}, "isotropic_a_MHz": {"HSE06": -176, "DD-PBE0": -174, "r²SCAN": -205, "PBEsol": -174, "PBEsol on the mesh": -144}, "axial_b_MHz": {"HSE06": -24.1, "DD-PBE0": -23.6, "r²SCAN": -24.4, "PBEsol": -21.9, "PBEsol on the mesh": -18.7}, "principal_values_in_HSE06_MHz": [-225, -154, -151], "axis_of_b_in_HSE06": "0.12 -0.06 0.99"}, {"nucleus": "²⁹Si", "count": 1, "place_Å": "-2.32 -2.10 0.69", "from_the_nearest_atom_with_the_most_spin_Å": 3.21, "neighbours": "3 C at 1.87 to 1.92 Å", "spin_on_each_atom": {"HSE06": 0.177, "DD-PBE0": 0.171, "r²SCAN": 0.175, "PBEsol": 0.157, "PBEsol on the mesh": 0.154}, "spin_in_its_sphere_in_HSE06": {"s": 0.02, "p": 0.058, "d": 0.006}, "isotropic_a_MHz": {"HSE06": -177, "DD-PBE0": -172, "r²SCAN": -194, "PBEsol": -164, "PBEsol on the mesh": -144}, "axial_b_MHz": {"HSE06": -20.1, "DD-PBE0": -19.4, "r²SCAN": -20.0, "PBEsol": -17.4, "PBEsol on the mesh": -17.1}, "principal_values_in_HSE06_MHz": [-217, -158, -156], "axis_of_b_in_HSE06": "0.77 0.60 -0.22"}, {"nucleus": "²⁹Si", "count": 1, "place_Å": "-0.86 0.50 0.72", "from_the_nearest_atom_with_the_most_spin_Å": 3.23, "neighbours": "2 C at 1.87 Å and 1 B at 1.92 Å", "spin_on_each_atom": {"HSE06": 0.113, "DD-PBE0": 0.111, "r²SCAN": 0.116, "PBEsol": 0.104, "PBEsol on the mesh": 0.119}, "spin_in_its_sphere_in_HSE06": {"s": 0.01, "p": 0.028, "d": 0.008}, "isotropic_a_MHz": {"HSE06": -88.3, "DD-PBE0": -87.7, "r²SCAN": -103, "PBEsol": -88.5, "PBEsol on the mesh": -104}, "axial_b_MHz": {"HSE06": -10.3, "DD-PBE0": -10.1, "r²SCAN": -10.8, "PBEsol": -9.16, "PBEsol on the mesh": -11.0}, "principal_values_in_HSE06_MHz": [-109, -79.1, -76.8], "axis_of_b_in_HSE06": "0.04 0.97 0.22"}, {"nucleus": "²⁹Si", "count": 1, "caution": "Some of these results are doubtful; see the notes after them.", "place_Å": "0.84 -2.18 0.54", "from_the_nearest_atom_with_the_most_spin_Å": 3.01, "neighbours": "3 C at 1.86 to 1.92 Å", "spin_on_each_atom": {"HSE06": 0.1, "DD-PBE0": 0.099, "r²SCAN": 0.098, "PBEsol": 0.095, "PBEsol on the mesh": 0.117}, "spin_in_its_sphere_in_HSE06": {"s": 0.006, "p": 0.024, "d": 0.008}, "isotropic_a_MHz": {"HSE06": -47.3, "DD-PBE0": -47.3, "r²SCAN": -60.8, "PBEsol": -49.1, "PBEsol on the mesh": -85.0}, "axial_b_MHz": {"HSE06": -9.76, "DD-PBE0": -9.55, "r²SCAN": -10.0, "PBEsol": -8.67, "PBEsol on the mesh": -11.6}, "principal_values_in_HSE06_MHz": [-66.9, -38.4, -36.7], "axis_of_b_in_HSE06": "0.66 -0.45 0.60", "notes_on_the_results": {"caution": ["Between the one k-point and the mesh, PBEsol differs by over a third in this shell's largest hyperfine coupling, so every method is rough there."]}}, {"nucleus": "¹³C", "count": 1, "place_Å": "0.84 -0.41 -2.57", "from_the_nearest_atom_with_the_most_spin_Å": 1.85, "neighbours": "4 Si at 1.85 to 1.89 Å", "spin_on_each_atom": {"HSE06": 0.039, "DD-PBE0": 0.038, "r²SCAN": 0.038, "PBEsol": 0.038, "PBEsol on the mesh": 0.035}, "spin_in_its_sphere_in_HSE06": {"s": 0.004, "p": 0.018}, "isotropic_a_MHz": {"HSE06": 25.8, "DD-PBE0": 25.2, "r²SCAN": 29.4, "PBEsol": 24.1, "PBEsol on the mesh": 20.9}, "core's_part_of_a_in_HSE06_MHz": -3.15, "axial_b_MHz": {"HSE06": 3.6, "DD-PBE0": 3.57, "r²SCAN": 3.63, "PBEsol": 3.43, "PBEsol on the mesh": 3.3}, "principal_values_in_HSE06_MHz": [32.9, 22.2, 22.1], "axis_of_b_in_HSE06": "-0.54 -0.35 0.76"}, {"nucleus": "¹³C", "count": 1, "place_Å": "-2.30 -2.17 2.56", "from_the_nearest_atom_with_the_most_spin_Å": 4.87, "neighbours": "4 Si at 1.87 to 1.88 Å", "spin_on_each_atom": {"HSE06": 0.037, "DD-PBE0": 0.037, "r²SCAN": 0.037, "PBEsol": 0.036, "PBEsol on the mesh": 0.034}, "spin_in_its_sphere_in_HSE06": {"s": 0.003, "p": 0.017}, "isotropic_a_MHz": {"HSE06": 21.5, "DD-PBE0": 20.8, "r²SCAN": 24.9, "PBEsol": 19.4, "PBEsol on the mesh": 17.5}, "core's_part_of_a_in_HSE06_MHz": -3.16, "axial_b_MHz": {"HSE06": 3.52, "DD-PBE0": 3.48, "r²SCAN": 3.57, "PBEsol": 3.3, "PBEsol on the mesh": 3.09}, "principal_values_in_HSE06_MHz": [28.6, 18.3, 17.8], "axis_of_b_in_HSE06": "-0.43 -0.27 0.86"}, {"nucleus": "¹³C", "count": 1, "place_Å": "-0.73 -3.09 -2.53", "from_the_nearest_atom_with_the_most_spin_Å": 1.86, "neighbours": "4 Si at 1.86 to 1.90 Å", "spin_on_each_atom": {"HSE06": 0.032, "DD-PBE0": 0.031, "r²SCAN": 0.031, "PBEsol": 0.031, "PBEsol on the mesh": 0.031}, "spin_in_its_sphere_in_HSE06": {"s": 0.003, "p": 0.014}, "isotropic_a_MHz": {"HSE06": 20.1, "DD-PBE0": 19.4, "r²SCAN": 23.0, "PBEsol": 18.0, "PBEsol on the mesh": 17.2}, "core's_part_of_a_in_HSE06_MHz": -2.49, "axial_b_MHz": {"HSE06": 2.96, "DD-PBE0": 2.93, "r²SCAN": 3.02, "PBEsol": 2.77, "PBEsol on the mesh": 2.83}, "principal_values_in_HSE06_MHz": [26.0, 17.2, 17.0], "axis_of_b_in_HSE06": "0.10 0.66 0.74"}], "agreement_between_methods": {"about": "Each is against HSE06. The overlap is 1 − Σ|s − s′|/Σ(|s| + |s′|) over all atoms, and is 1 where their spins are the same. The counts and the mean are over the shells above that have a principal value of 5 MHz or more in HSE06, and the mean is of the changes' sizes, in the principal value whose axis lies nearest to that of HSE06's largest.", "DD-PBE0": {"overlap_of_the_atoms'_spins": 0.98, "shells_with_the_same_sign_of_a": "7 of 7", "same_strongest_shell": true, "mean_change_in_the_largest_principal_value_percent": 2}, "r²SCAN": {"overlap_of_the_atoms'_spins": 0.99, "shells_with_the_same_sign_of_a": "7 of 7", "same_strongest_shell": true, "mean_change_in_the_largest_principal_value_percent": 13}, "PBEsol": {"overlap_of_the_atoms'_spins": 0.94, "shells_with_the_same_sign_of_a": "7 of 7", "same_strongest_shell": true, "mean_change_in_the_largest_principal_value_percent": 5}}, "host_crystal": {"space_group": "P6_3mc", "primitive_cell_Å": ["3.0779 0.0000 0.0000", "-1.5390 2.6655 0.0000", "0.0000 0.0000 10.0772"], "supercell_matrix": [[0, 4, 0], [2, -1, -1], [-5, -2, 0]], "nearest_image_Å": 12.3}, "run_times": ["a rough start in PBEsol or PBEsol+U, an HSE06 relaxation, and the couplings in HSE06 and then in the three other methods, and in PBEsol on a mesh, in VASP (159 atoms): 3,072 s on 16 vCPUs (AMD EPYC)."]}